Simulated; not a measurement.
{"formula": "BiRhF6", "space_group": "R-3", "property": "band gap under pressure", "method": {"name": "r²SCAN, from cells of slightly less and more volume with the shape and atoms relaxed, at 0 K", "program": "dft", "known_error": "In our tests of r²SCAN on nine mostly stiff crystals without moments, the gap's dE/d ln V was on average 1.0 eV from the measured one and its dE/dP 7 meV per GPa, though a soft crystal's error per GPa can be many times that."}, "notes": ["The slopes leave out spin–orbit coupling, which can change them.", "The remaining notes are on the crystal's structure and ground state.", "Without spin–orbit coupling, the gap in r²SCAN of a compound of Pb, Bi or Po can be far wider than the real one, as it is in PbTe and Bi₂Te₃.", "With spin–orbit coupling a gap in r²SCAN is usually too narrow, so it needn't be nearer the real one than the gap without."], "caution": "Some of these results are doubtful; see the notes after them.", "values": {"gap_slope_with_pressure_meV_per_GPa": 14.9, "gap_slope_with_log_volume_eV": -0.36, "least_direct_gap_slope_with_log_volume_eV": -1.1, "hydrostatic_bulk_modulus_GPa": 24.4}, "structure": {"cell": {"a": 5.232, "c": 14.912}, "sites": [["Bi", "3a", 0, 0, 0], ["Rh", "3b", 0, 0, 0.5], ["F", "18f", -0.0088, 0.3009, 0.5784]], "relaxed_in": "r²SCAN", "starting_structure": "a calculated one from the Alexandria database"}, "ground_state": {"method": "r²SCAN", "program": "dft", "energy_above_hull_meV_per_atom": 53, "band_gap_eV": 2.04, "band_gap_with_spin_orbit_eV": 1.84, "magnetic_order": "none"}, "notes_on_the_results": {"notes": ["With 2% less and more volume (steps of 0.02 in ln V), and the shape and atoms relaxed, the pressure changes by +0.55 and −0.43 GPa, which is a bulk modulus of 24.4 GPa. Each 1% of volume changes a by 0.51% and c by −0.02%.", "The r²SCAN gap changes by +8 meV when squeezed and by −7 meV when stretched, so dE/d ln V is −0.36 eV and dE/dP is 14.9 meV per GPa.", "The least direct gap changes by +23 meV when squeezed and by −22 meV when stretched, so its dE/d ln V is −1.10 eV and its dE/dP is 45.1 meV per GPa.", "A slope of under 1 eV in the volume is within the method's error, so even its sign is unsure."]}, "run_times": {"this_property": ["r²SCAN relaxation in a fixed cell, 7 runs (8 atoms, 7×7×7 k-mesh): from 4 s (1 step) to 12 s (4 steps) on 16 vCPUs (AMD EPYC), summing to 55 s.", "r²SCAN single point with band energies, 3 runs (8 atoms, 98 k-points, bands at 52 k-points): 8 to 9 s each on 4 vCPUs (AMD EPYC), summing to 25 s.", "Together these used 16 vCPU-minutes."]}}